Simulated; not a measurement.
{"formula": "Ba2Sr3Ga5Sn", "space_group": "P-6m2", "property": "Bader charges", "method": {"name": "r²SCAN, with Bader's analysis of the density", "program": "our DFT code", "known_error": "In our tests on over 100 crystals, our DFT code's and VASP's mean charges of an element differed by 0.01 e in the median, and by about 0.3 e at most, in perchlorates, where our DFT code's match a calculation with all the electrons."}, "notes": ["Sites are numbered by element in the order of the structure's list, and are given only where an element's atoms differ by 0.05 e or more.", "A Bader charge is not an oxidation state: in a salt it's usually smaller, and in an alloy it also counts how the atoms share the space.", "Our own script averages the atoms' charges, and gives any maximum of the density on a bond between two like atoms of a non-metal or metalloid to those atoms.", "Electrons between the atoms, as in an electride, count as an atom's unless the density has a maximum there.", "The values leave out spin–orbit coupling."], "values": {"mean_charges_e": {"Ba": 1.1, "Sr": 1.28, "Ga": -0.74, "Sn": -2.31}, "charges_of_unlike_sites_e": {"Ga1": -0.97, "Ga2": -0.59}, "mean_basin_volumes_Å3": {"Ba": 30.9, "Sr": 21.3, "Ga": 26.6, "Sn": 59.3}}, "structure": {"cell": {"a": 5.852, "c": 10.718}, "sites": [["Ba", "2g", 0, 0, 0.2011], ["Sr", "1c", "1/3", "2/3", 0], ["Sr", "2i", "2/3", "1/3", 0.3316], ["Ga", "2h", "1/3", "2/3", 0.3195], ["Ga", "3k", 0.1551, 0.8449, 0.5], ["Sn", "1e", "2/3", "1/3", 0]], "relaxed_in": "r²SCAN", "starting_structure": "a calculated one from the Open Quantum Materials Database"}, "ground_state": {"method": "r²SCAN", "program": "our DFT code", "energy_above_hull_meV_per_atom": 36, "magnetic_order": "none"}, "run_times": {"this_property": ["Our DFT code, r²SCAN single point with Bader charges (11 atoms, 405 k-points): 44 s on 4 vCPUs (AMD EPYC)."]}}